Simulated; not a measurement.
{"formula": "RhCuAuZn", "space_group": "Pmmm", "property": "Bader charges", "method": {"name": "r²SCAN, with Bader's analysis of the density", "program": "our DFT code", "known_error": "In our tests on over 100 crystals, our DFT code's and VASP's mean charges of an element differed by 0.01 e in the median, and by about 0.3 e at most, in perchlorates, where our DFT code's match a calculation with all the electrons."}, "notes": ["A Bader charge is not an oxidation state: in a salt it's usually smaller, and in an alloy it also counts how the atoms share the space.", "Our own script averages the atoms' charges, and gives any maximum of the density on a bond between two like atoms of a non-metal or metalloid to those atoms.", "Electrons between the atoms, as in an electride, count as an atom's unless the density has a maximum there.", "The values leave out spin–orbit coupling."], "values": {"mean_charges_e": {"Rh": -0.3, "Cu": 0.26, "Au": -0.51, "Zn": 0.55}, "mean_basin_volumes_Å3": {"Rh": 16.1, "Cu": 11.0, "Au": 18.0, "Zn": 10.7}}, "structure": {"cell": {"a": 3.489, "b": 3.906, "c": 4.095}, "sites": [["Rh", "1a", 0, 0, 0], ["Cu", "1d", 0.5, 0, 0.5], ["Au", "1g", 0, 0.5, 0.5], ["Zn", "1f", 0.5, 0.5, 0]], "relaxed_in": "r²SCAN", "starting_structure": "a calculated one from the Alexandria database"}, "ground_state": {"method": "r²SCAN", "program": "our DFT code", "energy_above_hull_meV_per_atom": 37, "magnetic_order": "none"}, "run_times": {"this_property": ["Our DFT code, r²SCAN single point with Bader charges (4 atoms, 3,696 k-points): 41 s on 4 vCPUs (AMD EPYC)."]}}